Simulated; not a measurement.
{"formula": "C3H5N9", "space_group": "P-1", "property": "lattice thermal conductivity", "of": {"temperature_K": 600}, "method": {"name": "the phonons' Boltzmann equation with three-phonon, four-phonon and isotope scattering, and wave-like tunnelling between branches, on forces from r²SCAN+rVV10", "program": "The DFT code, phono3py 4.13 and FourPhonon 1.3, with our own scripts for the force constants", "known_error": "In our tests near 300 K, some in PBEsol, crystals that were too anharmonic for this method or had imaginary modes came out at 0.3 to 4 times the measured value."}, "notes": ["An element's sites are numbered in the order in which the structure lists them.", "Wavevectors q are in the reciprocal axes of the conventional cell.", "The remaining notes are on the crystal's structure and ground state.", "In a crystal of molecules, the gap in r²SCAN+rVV10 was typically 35 to 45% narrower than by G₀W₀ in our tests."], "caution": "Some of these results are doubtful; see the notes after them.", "values": {"conductivity_W_per_m_K": null}, "structure": {"cell": {"a": 4.883, "b": 5.846, "c": 11.755, "alpha": 99.2, "beta": 88.46, "gamma": 104.51}, "sites": [["C", "2i", 0.0083, 0.1161, 0.1599], ["C", "2i", 0.176, 0.9598, 0.3848], ["C", "2i", 0.1888, 0.0065, 0.7568], ["H", "2i", 0.2431, 0.7107, 0.9298], ["H", "2i", 0.2112, 0.3185, 0.3966], ["H", "2i", 0.2751, 0.8757, 0.6996], ["H", "2i", 0.3666, 0.1393, 0.8015], ["H", "2i", 0.4503, 0.2292, 0.483], ["N", "2i", 0.0437, 0.1293, 0.6908], ["N", "2i", 0.0525, 0.75, 0.9135], ["N", "2i", 0.0807, 0.5767, 0.3547], ["N", "2i", 0.0979, 0.3723, 0.7084], ["N", "2i", 0.1823, 0.3377, 0.0305], ["N", "2i", 0.2559, 0.7737, 0.4136], ["N", "2i", 0.2786, 0.1177, 0.1497], ["N", "2i", 0.2894, 0.1895, 0.4233], ["N", "2i", 0.3783, 0.2565, 0.0694]], "relaxed_in": "r²SCAN+rVV10", "starting_structure": "a measured one from the Crystallography Open Database"}, "ground_state": {"method": "r²SCAN+rVV10", "program": "dft", "energy_above_hull_meV_per_atom": 284, "magnetic_order": "none"}, "notes_on_the_results": {"notes": ["The conductivity isn't settled, since the calculation gives its phonons a mean width of 36.4% of their frequencies, counting none as over 100%, which is too wide for the method, whose limit is 8%. That width may be the method's error, since the crystal has stiff bonds, with phonons up to 3401 cm⁻¹, and where such bonds swing, as in a molecular ion, this method can overstate four-phonon scattering. Without four-phonon scattering, whose calculated rates are unsure once they are so high, the mean width would be 3.7%. The fitted force constants give no imaginary phonon.", "Much of the heat would pass by tunnelling between modes, which this method overestimates in a crystal of weakly bound layers, chains or molecules. The solution itself came to 1.99 W/(m K), as a mean over directions. That and the figures below may be far off, and count as no values. In our tests, crystals that were too anharmonic mostly came out at 0.4 to 0.9 times their measured conductivities, but CuI at 4 times. The force constants were fitted to the forces in 142 randomly displaced supercells, with Born charges found by perturbation theory with r²SCAN.", "By direction, the solution came to 2.25 W/(m K) along a, 2.21 along b and 1.57 along c, and its principal values are 1.16, 2.18 and 2.62. The lowest lies 31° from the normal to a and b. The lowest isn't settled, since much of it is tunnelling between modes, which this method overestimates across weakly bound layers or chains. The middle principal value, 2.18, may be too high, since 96% of it is tunnelling between modes, which this method overestimates across weakly bound chains or molecules.", "The heat capacity is 2.81 MJ/(m³ K). In displacements as large as classical thermal motion's, the cubic forces are 15% of the harmonic ones. The strongest bonds set that figure, which says little of a loosely held atom. Over all the modes, most of which carry little heat, the phonons' widths are on average 36.4% of their frequencies, and would be 3.7% without four-phonon scattering. Four-phonon collisions make 56% of the scattering of those that carry the heat.", "Half of the heat is carried by phonons below 49 cm⁻¹, and nine tenths below 184, in a spectrum that reaches 3401 and whose widest gap runs from 1708 to 2981. Half is carried by free paths of over 0.90 nm, in modes that hold 0.75% of the heat capacity. Half is carried by phonons that are faster than 2.2 km/s, and half by those that live longer than 0.47 ps. These medians follow whichever modes still carry the heat, so more scattering can raise them.", "By frequency, in steps of 25 cm⁻¹ from zero, the shares of the heat are 17, 34, 13, 7, 6, 4, 3, 8, 3 and 0%, with 5% above 250. By branch, counted from the lowest at each wavevector, the first 6 carry 19, 26, 10, 7, 4 and 2%, and the other 96 together 32%.", "These are the 8 modes with the largest shares of the heat on this mesh of 147 wavevectors, each with its number of equivalent wavevectors, its frequency, speed and lifetime, and their joint share: branch 2 at q = (0, 0, 1/3), ×2, 25 cm⁻¹, 2.6 km/s, 3.8 ps, 8.5%; branch 2 at q = (0, 1/7, 0), ×2, 21 cm⁻¹, 2.5 km/s, 3.5 ps, 5.5%; branch 1 at q = (0, 1/7, 0), ×2, 16 cm⁻¹, 2.6 km/s, 2.2 ps, 4.0%; branch 3 at q = (0, 0, 1/3), ×2, 33 cm⁻¹, 3.2 km/s, 1.1 ps, 3.9%; branch 1 at q = (1/7, 0, 0), ×2, 19 cm⁻¹, 2.2 km/s, 2.2 ps, 3.4%; branch 2 at q = (1/7, 0, 0), ×2, 30 cm⁻¹, 2.9 km/s, 0.90 ps, 2.5%; branch 2 at q = (0, 1/7, −1/3), ×2, 36 cm⁻¹, 2.4 km/s, 1.3 ps, 2.3%; branch 1 at q = (0, 1/7, 1/3), ×2, 23 cm⁻¹, 2.1 km/s, 1.6 ps, 1.8%. The modes nearest Γ also stand for the longer waves that the mesh misses, so their shares, and those of the lowest frequencies, depend on the mesh. The four-phonon rates are sampled at random, so the lifetime and share of a mode that is scattered mostly that way can be far off.", "It would be 17% higher without four-phonon scattering, the same with one isotope of each element, and the same by relaxation times, which treat every collision as resisting the flow. Tunnelling between modes gives 95% of it, or 1.9 W/(m K), which is left out of the shares of the heat above. In grains of 100 nm, whose walls scatter every phonon, it is 1.99 W/(m K), or 100% as much. That includes 1.9 W/(m K) of tunnelling, which was calculated again with the walls' scattering added to the modes' widths. Of the heat in those grains, tunnelling aside, half is carried below 50 cm⁻¹ and nine tenths below 184, and the lowest three branches carry 55%. Tunnelling isn't calculated again for the mean values without four-phonon scattering and with one isotope of each element, but is held at 1.9 W/(m K).", "By the fitted force constants, the lowest optical mode at Γ is 55 cm⁻¹, moving the atoms mostly along b, with 70% of its kinetic energy on N (15% on N4 and 13% on N1) and 26% on C (12% on C3); and the lowest mode of the waves that double the cell, at q = (0, 0, 1/2), is 31 cm⁻¹, moving the atoms mostly along b, with 77% of its kinetic energy on N (13% on N5 and 12% on N9) and 21% on C. Under 40 cm⁻¹ the fit can be off by tens of cm⁻¹, and can hide a weak instability. A mode can be low because its atoms are heavy, so these shares needn't show which atom is held most loosely.", "At 600 K its phonons are strongly damped. Heat then also shifts their frequencies, which is left out, and can change the value by a third or more. The widths and the four-phonon share may be too high, and the conductivity too low, since the crystal has stiff bonds, with phonons up to 3401 cm⁻¹, and where such bonds swing, as in a molecular ion, this method can overstate four-phonon scattering. Hydrogen's zero-point motion is large, and its effect on the force constants is left out. In our test, r²SCAN gave LiH 1.5 times its measured conductivity, and NaH 3 times a pressed pellet's.", "A separate calculation of its harmonic spectrum, by frozen waves, found no imaginary mode at its own wavevectors."]}, "run_times": {"this_property": ["Drawing of randomly displaced supercells: 7 s on 4 vCPUs (AMD EPYC).", "r²SCAN+rVV10 single point, 146 runs: from 3 s (102 atoms, 2 k-points) to 34 s (170 atoms, 6 k-points) on 16 vCPUs, summing to 26 min.", "r²SCAN DFPT permittivity and Born charges with their ground state (34 atoms, 32 k-points, further k-points of its own for the field's response): 29 s on 16 vCPUs (Intel Xeon).", "phono3py and FourPhonon, phonon Boltzmann transport with three-phonon scattering and randomly sampled four-phonon processes, after a fit of force constants to given forces (34 atoms, 147 three-phonon q-points): 37 min on 32 vCPUs (Intel Xeon).", "Together these used 27 vCPU-hours."]}}